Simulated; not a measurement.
{"molecule": "TaO(OH)2", "what": "How dihydroxooxotantalum ionises, takes up an electron and breaks into ions, in the gas", "formula": "H2O3Ta", "ligands": {"OH": "hydroxo"}, "about": "Each species is calculated as one molecule in vacuum, in its lowest form found. Molecules are chosen to fill series, and some have never been made.", "series": ["The ions of MO(OH)2, in the gas", "The ions of Ta(O)X2, in the gas", "The ions of TaO(OH)ₙ, in the gas", "Ions by the loss of O from MO(OH)2, in the gas", "Ions by the loss of O from Ta(O)X2, in the gas", "Ions by the loss of O from TaO(OH)ₙ, in the gas", "Ions by the loss of OH from MO(OH)2, in the gas", "Ions by the loss of X from Ta(O)X2, in the gas", "Ions by the loss of OH from TaO(OH)ₙ, in the gas"], "method": {"program": "PySCF 2.15.1, with density fitting. Our own code converges most of its orbitals, by direct minimisation, moves the atoms, and does some of its sums in a faster order.", "structures": "Relaxed in ωB97X-D3(BJ) and def2-TZVP (def2-SVP on C and H past 12 atoms), with core potentials beyond Kr, and with diffuse s and p functions for an anion. Differences of its forces gave the harmonic vibrations. Hirshfeld's charges and spins rest on spherical, spin-restricted Hartree–Fock atoms in their ground configurations, with fractional fillings.", "search": "A neutral's shapes, conformers and spins were searched with the learned potential OrbMol-v2, and then with DFT. Each ion was relaxed in its likely spins, first in def2-SVP, from the neutral's structure, from forms that the potential proposed and, with up to 8 atoms, from stretched and bent ones. It's the lowest form that any start reached, even if its bonds changed. Other isomers weren't searched for, and may lie lower.", "energies": "Differences of single points on those structures, with all electrons and scalar relativity (X2C), in x2c-TZVPPall with diffuse s, p and d functions (on H, x2c-TZVPall with a diffuse s). Each electronic state is the lowest found in ωB97X-D3(BJ), and the other methods start from it. Open shells are unrestricted, and so is a singlet where that was found to lower it. The main method is ωB97M-V, whose VV10 term is added after convergence, and B2GP-PLYP is a double hybrid. Each species has the spin that is lowest in ωB97M-V, unless all three other functionals put another lower. PBE0, and r²SCAN more so, tend to spread a hole or an extra electron too widely, which makes such ions too stable. An anion counts only if it holds its electron, in ωB97M-V and at its own structure, since the energy of one that doesn't depends on the basis.", "CCSD(T)": "On BHandHLYP's determinant of the same state, in x2c-QZVPPall with diffuse s to f functions (on H, x2c-TZVPPall with diffuse s and p). The empty orbitals are cut to the natural ones with fillings over about 10⁻⁴, and MP2 adds the rest. The valence is correlated, with the outer core of groups 1 to 12 and the filled d shell of groups 13 and 14. It isn't extrapolated to a complete basis.", "shared_terms": "Every method's value includes the same spin–orbit shift, from two-component X2C with Boettger's screening, in a split-valence basis, with 30% exact and 70% non-collinear Slater exchange, whose spin part is scaled where a transition metal's spin would otherwise change. In tests that scaling itself lowered a state by up to 0.14 eV (2% of an ionisation energy), and which states had it isn't recorded. The shift can also miss much of a degenerate level's lowering, which matters most in small radicals of heavy metals. Adiabatic values and thresholds are for 0 K, with the same unscaled zero-point energies. Vertical ones have none. An affinity is positive where the anion lies below the neutral.", "neutrals_whose_search_was_refined_in_PBE0-D3(BJ)_in_dft": ["TaO(OH)2", "Ta(OH)2", "OH"]}, "checks_against_measurements": ["On 24 measured vertical ionisation energies of transition metals' compounds (d⁰ and d¹⁰ halides and oxides, metallocenes and two carbonyls), ωB97M-V is off by a mean of 0.22 eV (2.3%), which passes the limit of 5% that was set beforehand, as do its trends. It had no case like this one, so this counts as unchecked.", "On 23 measured adiabatic ionisation energies of transition metals' compounds (small oxides, carbonyls, Cp compounds and three monofluorides), ωB97M-V is off by a mean of 0.22 eV (2.9%), which passes the limit of 5% that was set beforehand, as do its trends. It had no case like this one, so this counts as unchecked.", "On 36 measured adiabatic electron affinities of transition metals' compounds (mostly oxides and carbonyls, with only two halides), ωB97M-V is off by a mean of 0.20 eV (9.8%), which passes the limit of 12% that was set beforehand, as do its trends. It had no case like this one, so this counts as unchecked.", "On 14 measured vertical detachment energies (two thirds of them of metal halides' closed-shell anions), ωB97M-V is off by a mean of 0.13 eV (2.7%), but that is too few to judge. It gave no value for 1 more. Its mean signed error is -2.0%, and its largest is 0.22 eV. Its differences between related molecules are 17% off, and 5 of the 5 that are clearly not zero have the right sign. The other methods' mean errors are PBE0-D3(BJ) 11.1% on 14, r²SCAN-D4 15.0% on 14, B2GP-PLYP-D3(BJ) 5.4% on 14, CCSD(T) 1.2% on 14.", "On 16 measured thresholds of dissociative ionisation (of halomethanes, three hydrides and three carbonyls), ωB97M-V is off by a mean of 0.25 eV (2.1%), which passes the limit of 3% that was set beforehand, as do its trends. It had no case like this one, so this counts as unchecked.", "Vertical affinities and the other thresholds have no check of their own."], "check_of_the_search": "120 of these molecules, of up to 25 atoms, were drawn at random and calculated again from other starts, with twice the search. Of 63 main-group ones, 59 kept their ionisation energies and adiabatic affinity within 0.05 eV (about 0.5% of an ionisation energy), and in 1 a value changed by over 0.2 eV or only one search found the ion. Of 57 with a transition metal, 54 kept their ionisation energies and adiabatic affinity within 0.05 eV (about 0.5% of an ionisation energy), and in none a value changed by over 0.2 eV or only one search found the ion.", "check_in_a_second_code": "Psi4 1.11 repeated ωB97M-V's single points for 56 small molecules drawn at random, from its own first guess and with no search for the electronic state. Of 99 adiabatic ionisation energies and affinities, 88 agree within 0.02 eV (about 0.2% of an ionisation energy, or 1% of an affinity), and 9 differ by over 0.1 eV. In 8 of those Psi4's total energies are the higher, as they would be if it stopped in a higher state. The median difference is 0.3 meV. ", "doubts": ["Some of these results are doubtful; see the notes after them."], "ionisation": {"vertical_ionisation_energy": {"eV": {"ωB97M-V": 8.29, "PBE0-D3(BJ)": 8.32, "r²SCAN-D4": 8.32, "B2GP-PLYP-D3(BJ)": 8.18, "CCSD(T)": 8.23}, "agreement": "They agree on its sign, and span 0.14 eV (2% of ωB97M-V's).", "of_which_eV": {"spin–orbit": 0.01}}, "adiabatic_ionisation_energy": {"eV": {"ωB97M-V": 7.79, "PBE0-D3(BJ)": 7.75, "r²SCAN-D4": 7.73, "B2GP-PLYP-D3(BJ)": 7.69, "CCSD(T)": 7.78}, "agreement": "They agree on its sign, and span 0.10 eV (1% of ωB97M-V's).", "of_which_eV": {"zero-point": 0.04, "spin–orbit": -0.04}}, "the_ion's_relaxation_from_the_neutral's_structure_in_ωB97M-V_eV": -0.48, "the_orbital_that_is_emptied_in_ωB97M-V": {"percent_on": {"Ta 5d": 57, "Ta 6s": 36}, "rms_radius_Å": 1.5, "without_that_electron_it_is_a": "singlet"}}, "attachment": {"vertical_electron_affinity": {"eV": {"ωB97M-V": 1.03, "PBE0-D3(BJ)": 0.94, "r²SCAN-D4": 0.85, "B2GP-PLYP-D3(BJ)": 1.03, "CCSD(T)": 1.1}, "agreement": "They agree on its sign, and span 0.25 eV (24% of ωB97M-V's).", "of_which_eV": {"spin–orbit": 0.01}}, "adiabatic_electron_affinity": {"eV": {"ωB97M-V": 1.15, "PBE0-D3(BJ)": 1.05, "r²SCAN-D4": 0.98, "B2GP-PLYP-D3(BJ)": 1.16, "CCSD(T)": 1.26}, "agreement": "They agree on its sign, and span 0.28 eV (24% of ωB97M-V's).", "of_which_eV": {"zero-point": 0.03, "spin–orbit": -0.01}}, "anion's_vertical_detachment_energy": {"eV": {"ωB97M-V": 1.29, "PBE0-D3(BJ)": 1.17, "r²SCAN-D4": 1.08, "B2GP-PLYP-D3(BJ)": 1.26, "CCSD(T)": 1.34}, "agreement": "They agree on its sign, and span 0.26 eV (20% of ωB97M-V's).", "of_which_eV": {"spin–orbit": 0.01}}, "the_ion's_relaxation_from_the_neutral's_structure_in_ωB97M-V_eV": -0.11, "the_extra_electron's_orbital_in_the_relaxed_anion_in_ωB97M-V": {"percent_on": {"Ta 5d": 48, "Ta 6s": 46}, "rms_radius_Å": 1.9, "without_that_electron_it_is_a": "doublet"}}, "breaking": {"a_threshold_is": "The least energy that an electron has to bring, for two parts at rest in their lowest forms. An ion can appear later than that, since no barrier or rate of breaking is calculated, and attachment happens only at the molecule's resonances, which aren't calculated either. A negative threshold means that the step gives out energy. To break a bond into neutrals or an ion pair, an electron usually has to excite the molecule first, which can take several eV more than the energy given. Only the breaks that are listed were calculated, and another, such as one within a ligand or the loss of H2 or HX, may need less.", "breaks": [{"parts": [{"species": "Ta(OH)2", "name": "dihydroxotantalum", "spins": {"Ta(OH)2": "doublet", "Ta(OH)2⁺": "triplet", "Ta(OH)2⁻": "triplet"}, "in_ωB97M-V_eV": {"adiabatic ionisation energy": 7.09, "adiabatic electron affinity": 0.37}}, {"species": "O", "name": "oxygen atom", "spins": {"O": "triplet", "O⁺": "quartet", "O⁻": "doublet"}, "in_ωB97M-V_eV": {"adiabatic ionisation energy": 13.79, "adiabatic electron affinity": 1.47}}], "thresholds": [{"bond dissociation energy at 0 K": "TaO(OH)2 → Ta(OH)2 + O", "eV": {"ωB97M-V": 7.64, "PBE0-D3(BJ)": 7.81, "r²SCAN-D4": 8.06, "B2GP-PLYP-D3(BJ)": 7.98, "CCSD(T)": 7.83}, "agreement": "They agree on its sign, and span 0.42 eV (5% of ωB97M-V's).", "of_which_eV": {"zero-point": -0.07, "spin–orbit": -0.18}}, {"dissociative ionisation": "e⁻ + TaO(OH)2 → Ta(OH)2⁺ + O + 2 e⁻", "eV": {"ωB97M-V": 14.73, "PBE0-D3(BJ)": 14.66, "r²SCAN-D4": 14.94, "B2GP-PLYP-D3(BJ)": 14.91, "CCSD(T)": 14.9}, "agreement": "They agree on its sign, and span 0.28 eV (2% of ωB97M-V's).", "of_which_eV": {"zero-point": -0.07, "spin–orbit": -0.13}, "dissociation_energy_of_TaO(OH)2⁺_into_these_in_ωB97M-V_eV": 6.94}, {"dissociative ionisation": "e⁻ + TaO(OH)2 → Ta(OH)2 + O⁺ + 2 e⁻", "eV": {"ωB97M-V": 21.43, "PBE0-D3(BJ)": 21.63, "r²SCAN-D4": 21.75, "B2GP-PLYP-D3(BJ)": 21.62, "CCSD(T)": 21.33}, "agreement": "They agree on its sign, and span 0.42 eV (2% of ωB97M-V's).", "of_which_eV": {"zero-point": -0.07, "spin–orbit": -0.18}, "dissociation_energy_of_TaO(OH)2⁺_into_these_in_ωB97M-V_eV": 13.64}, {"dissociative attachment": "e⁻ + TaO(OH)2 → Ta(OH)2⁻ + O", "eV": {"ωB97M-V": 7.27, "PBE0-D3(BJ)": 7.37, "r²SCAN-D4": 7.79, "B2GP-PLYP-D3(BJ)": 7.59, "CCSD(T)": 7.34}, "agreement": "They agree on its sign, and span 0.52 eV (7% of ωB97M-V's).", "of_which_eV": {"zero-point": -0.15, "spin–orbit": 0.03}, "dissociation_energy_of_TaO(OH)2⁻_into_these_in_ωB97M-V_eV": 8.43}, {"dissociative attachment": "e⁻ + TaO(OH)2 → Ta(OH)2 + O⁻", "eV": {"ωB97M-V": 6.17, "PBE0-D3(BJ)": 6.44, "r²SCAN-D4": 6.58, "B2GP-PLYP-D3(BJ)": 6.6, "CCSD(T)": 6.43}, "agreement": "They agree on its sign, and span 0.43 eV (7% of ωB97M-V's).", "of_which_eV": {"zero-point": -0.07, "spin–orbit": -0.18}, "dissociation_energy_of_TaO(OH)2⁻_into_these_in_ωB97M-V_eV": 7.32}, {"ion pair": "e⁻ + TaO(OH)2 → Ta(OH)2⁺ + O⁻ + e⁻", "eV": {"ωB97M-V": 13.26, "PBE0-D3(BJ)": 13.3, "r²SCAN-D4": 13.45, "B2GP-PLYP-D3(BJ)": 13.53, "CCSD(T)": 13.51}, "agreement": "They agree on its sign, and span 0.27 eV (2% of ωB97M-V's).", "of_which_eV": {"zero-point": -0.07, "spin–orbit": -0.13}}]}, {"parts": [{"species": "TaO(OH)", "name": "hydroxooxotantalum", "spins": {"TaO(OH)": "singlet", "TaO(OH)⁺": "doublet", "TaO(OH)⁻": "doublet"}, "in_ωB97M-V_eV": {"adiabatic ionisation energy": 7.65, "adiabatic electron affinity": 1.2}}, {"species": "OH", "name": "hydroxyl radical", "spins": {"OH": "doublet", "OH⁺": "triplet", "OH⁻": "singlet"}, "in_ωB97M-V_eV": {"adiabatic ionisation energy": 12.98, "adiabatic electron affinity": 1.7}}], "thresholds": [{"bond dissociation energy at 0 K": "TaO(OH)2 → TaO(OH) + OH", "eV": {"ωB97M-V": 5.51, "PBE0-D3(BJ)": 5.49, "r²SCAN-D4": 5.59, "B2GP-PLYP-D3(BJ)": 5.61, "CCSD(T)": 5.47}, "agreement": "They agree on its sign, and span 0.14 eV (3% of ωB97M-V's).", "of_which_eV": {"zero-point": -0.12, "spin–orbit": -0.06}}, {"dissociative ionisation": "e⁻ + TaO(OH)2 → TaO(OH)⁺ + OH + 2 e⁻", "eV": {"ωB97M-V": 13.16, "PBE0-D3(BJ)": 13.0, "r²SCAN-D4": 13.05, "B2GP-PLYP-D3(BJ)": 13.04, "CCSD(T)": 13.1}, "agreement": "They agree on its sign, and span 0.16 eV (1% of ωB97M-V's).", "of_which_eV": {"zero-point": -0.1, "spin–orbit": 0.0}, "dissociation_energy_of_TaO(OH)2⁺_into_these_in_ωB97M-V_eV": 5.37}, {"dissociative ionisation": "e⁻ + TaO(OH)2 → TaO(OH) + OH⁺ + 2 e⁻", "eV": {"ωB97M-V": 18.49, "PBE0-D3(BJ)": 18.44, "r²SCAN-D4": 18.58, "B2GP-PLYP-D3(BJ)": 18.54, "CCSD(T)": 18.39}, "agreement": "They agree on its sign, and span 0.19 eV (1% of ωB97M-V's).", "of_which_eV": {"zero-point": -0.16, "spin–orbit": -0.06}, "dissociation_energy_of_TaO(OH)2⁺_into_these_in_ωB97M-V_eV": 10.7}, {"dissociative attachment": "e⁻ + TaO(OH)2 → TaO(OH)⁻ + OH", "eV": {"ωB97M-V": 4.32, "PBE0-D3(BJ)": 4.36, "r²SCAN-D4": 4.45, "B2GP-PLYP-D3(BJ)": 4.41, "CCSD(T)": 4.27}, "agreement": "They agree on its sign, and span 0.18 eV (4% of ωB97M-V's).", "of_which_eV": {"zero-point": -0.15, "spin–orbit": -0.18}, "dissociation_energy_of_TaO(OH)2⁻_into_these_in_ωB97M-V_eV": 5.47}, {"dissociative attachment": "e⁻ + TaO(OH)2 → TaO(OH) + OH⁻", "eV": {"ωB97M-V": 3.81, "PBE0-D3(BJ)": 3.91, "r²SCAN-D4": 3.98, "B2GP-PLYP-D3(BJ)": 3.87, "CCSD(T)": 3.69}, "agreement": "They agree on its sign, and span 0.29 eV (8% of ωB97M-V's).", "of_which_eV": {"zero-point": -0.11, "spin–orbit": -0.06}, "dissociation_energy_of_TaO(OH)2⁻_into_these_in_ωB97M-V_eV": 4.96}, {"ion pair": "e⁻ + TaO(OH)2 → TaO(OH)⁺ + OH⁻ + e⁻", "eV": {"ωB97M-V": 11.45, "PBE0-D3(BJ)": 11.42, "r²SCAN-D4": 11.44, "B2GP-PLYP-D3(BJ)": 11.31, "CCSD(T)": 11.32}, "agreement": "They agree on its sign, and span 0.14 eV (1% of ωB97M-V's).", "of_which_eV": {"zero-point": -0.1, "spin–orbit": 0.0}}]}], "notes": ["In ωB97M-V the lowest dissociative ionisation here is e⁻ + TaO(OH)2 → TaO(OH)⁺ + OH + 2 e⁻, at 13.16 eV. It's the lowest in the other methods too.", "In ωB97M-V the lowest dissociative attachment here is e⁻ + TaO(OH)2 → TaO(OH) + OH⁻, at 3.81 eV. It's the lowest in the other methods too."]}, "structures": [{"species": "TaO(OH)2", "spin": "doublet", "⟨S²⟩_in_ωB97M-V": 0.75, "in_ωB97X-D3(BJ)": {"parts": [{"part": "Ta", "count": 1, "Hirshfeld_charge_e": 0.75, "Hirshfeld_spin": 0.98}, {"part": "O", "count": 1, "distances_Å": {"Ta–O": 1.721}, "Hirshfeld_charge_e": -0.43, "Hirshfeld_spin": 0.0}, {"part": "OH", "count": 2, "distances_Å": {"Ta–O": 1.912}, "Hirshfeld_charge_e": -0.16, "Hirshfeld_spin": 0.01}], "angles_degrees": {"O–Ta–O": [117, 123]}, "zero_point_energy_eV": 0.78, "harmonic_wavenumbers_cm⁻¹": "61 172 212 407 421 472 486 708 713 1013 3956 3959", "atoms_Å": "Ta 0.000 0.000 0.000; O -0.374 -1.410 -0.912; O 1.551 0.985 -0.532; H 2.210 0.913 -1.223; O -1.426 0.769 1.016; H -2.353 0.582 1.156"}}, {"species": "TaO(OH)2⁺", "spin": "singlet", "spins_relaxed": ["singlet", "triplet"], "starts_relaxed": {"by the learned potential": 30, "by DFT": 8}, "in_ωB97X-D3(BJ)": {"parts": [{"part": "Ta", "count": 1, "Hirshfeld_charge_e": 1.32}, {"part": "O", "count": 1, "distances_Å": {"Ta–O": 1.685}, "Hirshfeld_charge_e": -0.29}, {"part": "OH", "count": 2, "distances_Å": {"Ta–O": 1.843}, "Hirshfeld_charge_e": -0.02}], "angles_degrees": {"O–Ta–O": [108, 109]}, "zero_point_energy_eV": 0.817, "harmonic_wavenumbers_cm⁻¹": "182 236 262 441 456 570 606 805 823 1085 3856 3866", "atoms_Å": "Ta 0.000 0.000 0.000; O -0.571 -0.981 -1.245; O 1.237 1.159 -0.723; H 1.620 1.440 -1.562; O -1.427 0.964 0.657; H -2.360 1.153 0.503"}}, {"species": "TaO(OH)2⁻", "spin": "singlet", "spins_relaxed": ["singlet", "triplet"], "starts_relaxed": {"by the learned potential": 52, "by DFT": 10}, "in_ωB97X-D3(BJ)": {"parts": [{"part": "Ta", "count": 1, "Hirshfeld_charge_e": 0.09}, {"part": "O", "count": 1, "distances_Å": {"Ta–O": 1.745}, "Hirshfeld_charge_e": -0.53}, {"part": "OH", "count": 2, "distances_Å": {"Ta–O": 1.962}, "Hirshfeld_charge_e": -0.28}], "angles_degrees": {"O–Ta–O": [116, 128]}, "zero_point_energy_eV": 0.749, "harmonic_wavenumbers_cm⁻¹": "102 142 201 265 277 529 531 622 626 953 3917 3917", "atoms_Å": "Ta 0.000 0.000 0.000; O -0.243 -1.585 -0.687; O 1.685 0.893 -0.463; H 2.314 0.456 -1.040; O -1.443 0.672 1.147; H -2.218 0.130 1.308"}}], "notes_on_the_results": {"doubts": ["The methods disagree on the spin of Ta(OH)2: the quartet is lower in PBE0-D3(BJ), by up to 0.06 eV. The relaxed Ta(OH)2 is taken as the doublet in every method.", "In the reference determinant of B2GP-PLYP-D3(BJ), Ta(OH)2 is a mixture of spins (⟨S²⟩ is 1.27, against 0.75 for a pure doublet), which makes B2GP-PLYP-D3(BJ) less sure.", "The singlet of Ta(OH)2⁺ lies too close to its triplet to be sure of its spin.", "In the reference determinant of B2GP-PLYP-D3(BJ), Ta(OH)2⁻ is a mixture of spins (⟨S²⟩ is 2.22, against 2.00 for a pure triplet), which makes B2GP-PLYP-D3(BJ) less sure.", "In ωB97M-V, TaO(OH) is a mixture of spins (⟨S²⟩ is 0.28, against 0.00 for a pure singlet), and no energy is corrected for that."]}, "run_times": ["ωB97X-D3(BJ) relaxations of a neutral species, with its vibrations, and its single points in four functionals and with spin–orbit coupling, and its ions at that structure, its Hartree–Fock orbitals and its dipole in small fields, in PySCF, 5 runs (1 to 6 atoms): 21 to 592 s each on 4 vCPUs (AMD EPYC).", "CCSD(T) in a quadruple-zeta basis, in PySCF, 6 runs (6 atoms): 89 to 497 s each on 16 vCPUs (AMD EPYC, Intel Xeon).", "search over the ions' shapes, conformers and spins, with the learned potential OrbMol-v2, 3 runs (4 to 6 atoms): 22 to 40 s each on 4 vCPUs (AMD EPYC, Intel Xeon).", "ωB97X-D3(BJ) relaxations of a cation, with its vibrations, and its single points in four functionals and with spin–orbit coupling, in PySCF, 5 runs (1 to 6 atoms): 7 to 426 s each on 4 vCPUs (AMD EPYC).", "ωB97X-D3(BJ) relaxations of an anion, with its vibrations, and its single points in four functionals and with spin–orbit coupling, in PySCF, 5 runs (1 to 6 atoms): 10 to 893 s each on 4 vCPUs (AMD EPYC, Intel Xeon).", "CCSD(T) in a quadruple-zeta basis, in PySCF, 9 runs (4 to 5 atoms): 129 to 593 s each on 8 vCPUs (AMD EPYC).", "CCSD(T) in a quadruple-zeta basis, in PySCF, 6 runs (1 to 2 atoms): 5 to 10 s each on 4 vCPUs (AMD EPYC).", "search over shapes, conformers and spins, with the learned potential OrbMol-v2 (4 atoms): 29 s on 4 vCPUs (Intel Xeon)."]}